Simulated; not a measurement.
{"step": "N2H4* → NH2NH* + H*", "face": "Ir(100)", "about": "Part of a network of reactions for the thermal atomic layer deposition of Ir on itself. The slab was cut from the crystal at rev-vdW-DF2's lattice (a = 3.859 Å), and is 7.7 Å thick, with its lowest 60% of atoms held. In rev-vdW-DF2 its surface energy is 22% above that of the lowest face that was tried, (111). In rev-vdW-DF2's tests of this slab with Cl, CO and an adatom, a finer k-mesh than the energies' moved an energy of adsorption by up to 0.009 eV (0.5%), a wider cell (where the site was the same) by 0.02 eV (0.9%), and more held layers by 0.06 eV (3.3%), where the percentages are of those energies' mean size. This face is as it was cut. A real clean Ir(100) takes on a denser, nearly hexagonal top layer, which many adsorbates undo, and which wasn't calculated.", "method": "Plane-wave PAW DFT in our DFT code. rev-vdW-DF2 made the structures and vibrations, from starts that learned potentials proposed, and r²SCAN+rVV10, optB88-vdW and RPBE are single points on those structures. optB88-vdW is close kin to rev-vdW-DF2, so their agreement shows little, and RPBE has no dispersion, so it binds large fragments too weakly. A star marks what is adsorbed. Each fragment is alone in its cell on a clean face, where a film that grows is crowded and rough. Energies are electronic, with no zero-point energy unless they say so. The slab is Ir80, with its lowest 48 atoms held, in a cell of 1.19 nm² by 25 Å, with a dipole correction. Its k-mesh is 2×2 shifted for structures and 3×3 shifted for energies, which are extrapolated from a Gaussian smearing of 0.2 eV. Each energy had a search for lower electronic states. rev-vdW-DF2's also tested for a magnet, and the other methods have spin only where it found one. Wavenumbers are with the slab held still, so by the reduced mass the stretch of a bond to one of its atoms is too low, by up to about half where that atom is much the lighter. Reactants and products are each at their lowest found, and apart, from runs that aren't among those timed here. Free molecules and solids were relaxed in rev-vdW-DF2 too, in cells and meshes of their own, and each method has one cutoff for them and the slab. Atoms count as bonded within 1.22 times the sum of their covalent radii plus 0.1 Å, and hollows of different stacking aren't told apart.", "search": "The learned potential PET-MAD began 18 scans and 40 guesses with the bonds half made, and refined the lowest, which it also tried at 24 other places. Another learned potential climbed from 32 copies of the lowest tops. DFT tried 1 of the lowest paths, and a lower one may exist. Moves between sites and conformers are taken to be faster than the step. One calculator jumped between all these structures, which is the likely cause of any warning on its trajectory's energy.", "known_errors": ["Against 15 barriers of small molecules on Ru, Rh, Ir and NiAl, derived from measurements (three are those of functionals that match molecular beams, one of them RPBE), the mean absolute error was 0.41 eV (46% of the mean size) in rev-vdW-DF2, 0.50 (55%) in r²SCAN+rVV10, 0.35 (39%) in optB88-vdW and 0.16 (18%) in RPBE. On average rev-vdW-DF2 put the 7 from the gas 0.56 eV (77%) too low, the 5 splittings on the surface 0.29 eV (31%) too low and the 3 recombinations 0.28 eV (22%) too high. In rev-vdW-DF2, 29 differences between them of over 0.2 eV (0.87 on average) were 58% off, and 86% had the right sign. So rev-vdW-DF2 missed our pass mark (0.2 eV and 25%, with differences under 50% off and 85% right in sign). RPBE met it. Trends between faces are barely tested. No measured case had a halogen, a precursor or a large ligand, or was on Mo or a silicide.", "A random 162 steps were searched again on PET-MAD alone, about three times as hard and from another seed. In rev-vdW-DF2 its top was over 0.1 eV lower (about 14% of a typical barrier) in 24, and that much higher in 11. Only 10 of the lower ones were converged saddles that lead to the products, and those were at most 0.5 eV lower.", "As a test of the program alone, VASP made r²SCAN+rVV10 single points on the same structures for 1099 steps of smaller fragments without spin. Its barriers differed from our DFT code's by a mean 0.004 eV (0.6% of their mean size), and by at most 0.03."], "outcome": "The top is a saddle that was converged on DFT's forces, with a negative curvature along its mode. DFT relaxations from its two sides gave the structures before and after it. Those could stop at 0.05 eV/Å, so either may be a shelf and no true minimum.", "top_above_the_reactants_eV": {"rev-vdW-DF2": 0.66, "r²SCAN+rVV10": 0.71, "optB88-vdW": 0.69, "RPBE": 0.7, "range": "0.05 eV, 7% of their mean size (0.05 eV without RPBE)"}, "top_above_the_free_molecule_eV": {"rev-vdW-DF2": -1.3, "r²SCAN+rVV10": -1.51, "optB88-vdW": -1.21, "RPBE": -0.33, "range": "1.18 eV, 109% of their mean size (0.30 eV without RPBE)", "signs": "agree"}, "reaction_energy_eV": {"rev-vdW-DF2": -0.38, "r²SCAN+rVV10": -0.48, "optB88-vdW": -0.36, "RPBE": -0.25, "range": "0.23 eV, 63% of their mean size (0.12 eV without RPBE)", "signs": "agree"}, "rates": {"about": "By transition-state theory, at kT/h over the highest in free energy of the top and the two sides, with no tunnelling, diffusion or count of equivalent paths. Where two fragments meet, a constant is per site, and is to be multiplied by both coverages. The adsorbate's atoms vibrate harmonically on a rigid slab, with imaginary modes and those under 50 cm⁻¹ raised to that, which understates the entropy of what is loosely bound.", "°C": [200, 300, 400], "forward": {"rev-vdW-DF2_zero_point_change_to_the_top_eV": -0.22, "rev-vdW-DF2_prefactor_over_the_top_at_300_°C_per_s": "5.7e+12", "log10_rate_constant_per_s": {"rev-vdW-DF2": [8.0, 8.9, 9.5], "r²SCAN+rVV10": [7.5, 8.4, 9.2], "optB88-vdW": [7.7, 8.7, 9.3], "RPBE": [7.6, 8.6, 9.3], "range": [0.5, 0.5, 0.3], "range_without_RPBE": [0.5, 0.5, 0.3]}}, "backward": {"rev-vdW-DF2_zero_point_change_to_the_top_eV": -0.07, "rev-vdW-DF2_prefactor_over_the_top_at_300_°C_per_s": "1.7e+13", "log10_rate_constant_per_s": {"rev-vdW-DF2": [2.7, 4.6, 5.9], "r²SCAN+rVV10": [1.1, 3.3, 4.8], "optB88-vdW": [2.7, 4.6, 5.9], "RPBE": [3.7, 5.4, 6.6], "range": [2.6, 2.1, 1.8], "range_without_RPBE": [1.6, 1.3, 1.1]}}, "from_the_gas": {"about": "Of an ideal gas that is trapped at every collision, and then either leaves or takes this step, on 15 sites a nm².", "collisions_per_site_and_s_at_10_Pa": [14000.0, 13000.0, 12000.0], "log10_chance_per_collision": {"rev-vdW-DF2": [0.0, 0.0, 0.0], "r²SCAN+rVV10": [0.0, 0.0, 0.0], "optB88-vdW": [0.0, 0.0, 0.0], "RPBE": [-0.2, -0.6, -1.0], "range": [0.2, 0.6, 1.0], "range_without_RPBE": [0.0, 0.0, 0.0]}}}, "in_rev-vdW-DF2": {"apart": {"N2H4*": "N to 1 Ir (×2)", "H*": "H to 2 Ir", "NH2NH*": "N to 2 Ir; N to 1 Ir"}, "along_the_path": {"before": {"eV_against_the_top_on_the_structures_mesh": -0.65, "parting_N4–H5_Å": 1.03, "bonded": "N to 1 Ir (×2)"}, "top": {"eV_against_the_top_on_the_structures_mesh": 0.0, "parting_N4–H5_Å": 1.49, "bonded": "N to 1 Ir (×2); H to 1 Ir"}, "after": {"eV_against_the_top_on_the_structures_mesh": -0.65, "parting_N4–H5_Å": 3.1, "bonded": "N to 1 Ir (×2); H to 1 Ir"}}, "at_the_top": {"bonds_to_the_slab_Å": {"N1–Ir(s)": [2.14], "N4–Ir(s)": [2.08], "H5–Ir(s)": [1.77]}, "own_bonds_Å": {"N1–H2": 1.03, "N1–H3": 1.03, "N1–N4": 1.44, "N4–H6": 1.03}, "bader_charge_e": 0.07, "bader_charges_e": {"N1": -0.66, "H2": 0.4, "H3": 0.4, "N4": -0.63, "H5": 0.18, "H6": 0.38}, "work_function_eV": {"clean": 5.81, "with_it": 4.74}, "d_band_centre_of_the_bonded_atoms_when_clean_eV": -2.02, "largest_move_of_a_slab_atom_Å": 0.11, "wavenumbers_cm-1": "1104i 139 219 251 402 465 597 619 774 904 1073 1101 1188 1288 1536 3258 3331 3346", "structure_Å": "N1 0.00 0.00 2.08; H2 0.95 -0.10 2.47; H3 -0.68 -0.52 2.66; N4 -0.36 1.39 1.97; H5 -1.77 1.53 1.50; H6 -0.06 1.93 2.79; Ir(s) 0.11 -0.77 0.08; Ir(s) 0.12 2.08 0.08; Ir(s) -2.62 2.00 0.02"}}, "notes": ["No barrier was sought between the gas and its adsorbed state."], "run_times": ["a search for a fragment's poses with the learned potential PET-MAD (86 atoms): 181 s on 16 vCPUs (AMD EPYC).", "a search for a step's saddles with the learned potential PET-MAD (86 atoms): 728 s on 16 vCPUs (AMD EPYC).", "rev-vdW-DF2 search for a saddle and its ends in our DFT code, with the learned potential PET-MAD choosing the steps (86 atoms): 454 s on 16 vCPUs (AMD EPYC).", "rev-vdW-DF2 relaxation of a slab in our DFT code (80 atoms): 58 s on 16 vCPUs (Intel Xeon).", "rev-vdW-DF2 single point on a slab in our DFT code, with a search for lower electronic states, 3 runs (80 to 86 atoms): 29 to 762 s each on 16 vCPUs (AMD EPYC, Intel Xeon).", "r²SCAN+rVV10 single point on a slab in our DFT code, with a search for lower electronic states, 2 runs (80 to 86 atoms): 193 to 312 s each on 16 vCPUs (AMD EPYC, Intel Xeon).", "optB88-vdW single point on a slab in our DFT code, with a search for lower electronic states, 2 runs (80 to 86 atoms): 49 to 220 s each on 16 vCPUs (AMD EPYC, Intel Xeon).", "RPBE single point on a slab in our DFT code, with a search for lower electronic states, 2 runs (80 to 86 atoms): 56 to 64 s each on 16 vCPUs (AMD EPYC, Intel Xeon).", "searches for saddles and their ends with a learned potential, and not DFT (86 atoms): 6 s on one shared H100.", "rev-vdW-DF2 force constants of an adsorbate by finite differences in our DFT code (86 atoms): 900 s on 16 vCPUs (AMD EPYC)."]}